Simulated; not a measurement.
{"formula": "Ba3BiSn2O9", "space_group": "P-3m1", "property": "orbital make-up of the electronic states", "method": {"name": "r²SCAN, with Löwdin's projections of the states", "program": "our DFT code", "known_error": "In our tests on 61 crystals, our DFT code and VASP agreed within 0.05 eV on a centre and 1 point on a share nine times in ten, but another choice of orbitals often changes a share by 10 to 60% of itself, and typically moves a centre by 0.1 eV, or by 0.3 for an early metal's d and 0.7 for a metal's p."}, "notes": ["Our DFT code projects the states on free atoms' orbitals, made orthogonal by Löwdin's method, and our own script averages over energy, so counts and shares are approximate.", "A shell's centre is the mean energy of the middle 80% of its filled states, over all its element's atoms, and its marks are the means around their 10% and 90% points. Its count includes its share of the bonds, so a formally empty shell has one too.", "What a shell has below the lowest energy that is counted, as in the 2s bands of N, O and F, is left out, so its count can be short.", "Energies are from the Fermi level, and states are counted down to −12 eV, or −17 for Ba 5p, Bi 6s and Sn 5s. A shell may have gaps between its marks, so its centre is a mean and needn't be a level. Weight in a distant band can pull a mark far out, and the centre too.", "Densities of states are of both spins, and are converged to about 5%, except beside narrow peaks and in dips. Those at the Fermi level are averaged over about 0.1 eV, so beside a steep edge they take in its tail.", "The rest of the states lies in shells that aren't named, such as most elements' outer s, or in no orbital, as between the atoms. Most metals' empty p shells aren't projected on, so their neighbours' counts and shares take in part of that weight.", "The empty d shell of Ba is projected on for the shares, and not for the counts.", "The d shell of Ba is wide enough to take in part of the neighbours' states, so its weight at the Fermi level can be too high.", "These states are calculated without spin–orbit coupling, which would split Ba 5p, Bi 6p and Sn 5p."], "caution": "The crystal's structure or ground state is in some doubt; see the notes after the results.", "structure": {"cell": {"a": 5.958, "c": 7.307}, "sites": [["Ba", "1a", 0, 0, 0], ["Ba", "2d", "1/3", "2/3", 0.3334], ["Bi", "1b", 0, 0, 0.5], ["Sn", "2d", "1/3", "2/3", 0.8413], ["O", "3e", 0.5, 0, 0], ["O", "6i", 0.1723, 0.8277, 0.6735]], "relaxed_in": "r²SCAN", "starting_structure": "a calculated one from the Alexandria database"}, "values": {"filled_shells": {"Ba 5p": {"electrons_per_atom": 5.9, "centre_eV": -12.2, "lower_mark_eV": -12.4, "upper_mark_eV": -11.6}, "Bi 6s": {"electrons_per_atom": 1.3, "centre_eV": -9.07, "lower_mark_eV": -11.2, "upper_mark_eV": -0.7}, "Bi 6p": {"electrons_per_atom": 1.2, "centre_eV": -5.46, "lower_mark_eV": -7.5, "upper_mark_eV": -3.4}, "Sn 5s": {"electrons_per_atom": 0.6, "centre_eV": -7.69, "lower_mark_eV": -9.6, "upper_mark_eV": -3.3}, "Sn 5p": {"electrons_per_atom": 0.9, "centre_eV": -5.18, "lower_mark_eV": -7.1, "upper_mark_eV": -3.2}, "O 2p": {"electrons_per_atom": 5.1, "centre_eV": -3.26, "lower_mark_eV": -6.2, "upper_mark_eV": -2.1}}, "states_at_the_fermi_level_per_eV_per_atom": 0.083, "mean_states_per_eV_per_atom_in_ranges_from_the_fermi_level": {"−1.5 to 0 eV": 0.041, "−0.3 to 0 eV": 0.067, "0 to 0.3 eV": 0.12, "0 to 1.5 eV": 0.044}, "shares_at_the_fermi_level_percent": {"O 2p": 58, "Bi 6s": 26, "Sn 5s": 4, "Sn 5p": 4, "Bi 6p": 1, "the rest": 6}, "states_at_the_fermi_level_per_eV_per_atom_of_its_element": {"Ba 5d": 0.001, "Bi 6s": 0.32, "Bi 6p": 0.007, "Sn 5s": 0.027, "Sn 5p": 0.027, "O 2p": 0.08}}, "ground_state": {"method": "r²SCAN", "program": "our DFT code", "energy_above_hull_meV_per_atom": 23, "magnetic_order": "none"}, "notes_on_the_results": {"notes": ["Within 1.5 eV of the Fermi level the density of states, per eV and atom and averaged over about 0.1 eV, is highest (0.14) at +0.30 eV. It stays above half of that from −0.13 to +0.53 eV. Within 1.5 eV of the Fermi level it is lowest (0.000) at +1.20 eV.", "The remaining notes are on the crystal's structure and ground state.", "The ground state's Fermi level lies about 0.7 eV below a gap of about 1.1 eV, with 1 hole between them for every 15 atoms.", "By the formula's charges, its Bi has a partly filled s shell, so in the real crystal those ions may split into two valences and open a gap. In our tests BaBiO₃, SrBiO₃ and BiO₂ were metals with one Bi site, but had gaps in lower forms with two."]}, "run_times": {"this_property": ["Our DFT code, r²SCAN single point with density of states, 2 runs (15 atoms, 245 k-points, 1,521-point k-mesh for the density of states): 23 to 24 s each on 16 vCPUs (AMD EPYC).", "Of these, the runs added for the analysis of the shells (methods run: r²SCAN) used 6.1 vCPU-minutes.", "Of these, the runs added for the analysis of the Fermi level (methods run: r²SCAN) used 6.4 vCPU-minutes.", "A calculation may also rest on runs that weren't added for it."]}}